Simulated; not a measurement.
{"formula": "Rh5CuIn4", "space_group": "P4/mmm", "property": "plasma frequency and Fermi velocity", "method": {"name": "r²SCAN", "program": "The DFT code and BoltzTraP2 26.3.1", "known_error": "In our tests on 28 metals, its plasma frequencies missed the measured ones by 13% in the median and were mostly too high, most of all in the magnets Fe and FeSn, at 1.7 and 2.6 times the measured."}, "notes": ["BoltzTraP2 interpolated the bands from 840 irreducible k-points. The sums over the Fermi surface are at 300 K, without spin–orbit coupling. The plasma frequency is Drude's, unscreened. All electrons are taken to have one mean free path λ, which isn't calculated. Correlations that make electrons heavier are left out."], "values": {"plasma_frequency_eV": 3.75, "rms_fermi_velocity_1e5_m_per_s": 4.55, "resistivity_times_mean_free_path_1e-16_ohm_m2": 18.7, "lowest_plasma_frequency_eV": 2.81, "highest_plasma_frequency_eV": 4.14, "resistivity_times_mean_free_path_along_best_axis_1e-16_ohm_m2": 15.3, "resistivity_times_mean_free_path_along_worst_axis_1e-16_ohm_m2": 33.6}, "structure": {"cell": {"a": 3.178, "c": 15.546}, "sites": [["Rh", "1a", 0, 0, 0], ["Rh", "2g", 0, 0, 0.2062], ["Rh", "2g", 0, 0, 0.4117], ["Cu", "1d", 0.5, 0.5, 0.5], ["In", "2h", 0.5, 0.5, 0.1045], ["In", "2h", 0.5, 0.5, 0.3145]], "relaxed_in": "r²SCAN", "starting_structure": "a calculated one from the Alexandria database"}, "ground_state": {"method": "r²SCAN", "program": "dft", "energy_above_hull_meV_per_atom": 24, "magnetic_order": "none"}, "notes_on_the_results": {"notes": ["The plasma frequency is 4.14 eV in the ab plane and 2.81 along c, with a root mean square of 3.75. On their own k-mesh, these sums have 0.41 states per eV and atom at the Fermi level.", "The resistivity times λ is 15.3 × 10⁻¹⁶ Ω m² in the ab plane and 33.6 along c, with a harmonic mean of 18.7."]}, "run_times": {"this_property": ["r²SCAN single point with band energies (10 atoms, 288 k-points, bands at 63 k-points): 19 s on 4 vCPUs (AMD EPYC).", "r²SCAN single point with band energies, 6 runs (10 atoms, 288 k-points): from 9 s (bands at 144 k-points) to 23 s (bands at 840 k-points) on 16 vCPUs (AMD EPYC), summing to 97 s.", "BoltzTraP2, band interpolation and Boltzmann transport, 4 runs (10 atoms): from 5 s (12 bands, 63 irreducible k-points) to 12 s (12 bands, 840 irreducible k-points) on 4 vCPUs (AMD EPYC), summing to 32 s.", "Together these used 29 vCPU-minutes."]}}